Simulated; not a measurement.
{"formula": "AgMg2GaTe4", "space_group": "I-42m", "property": "effective masses", "method": {"name": "r²SCAN+rVV10 without spin–orbit coupling or phonons, as the bare bands' conductivity masses, averaged over each edge's carriers at 300 K", "program": "The DFT code and BoltzTraP2 26.3.1", "known_error": "In our tests against HSE06 with spin–orbit coupling, r²SCAN's mean masses were 8% off for the electrons of 12 semiconductors and 13% off for the holes of nine, which were mostly too light."}, "notes": ["A carrier's mass is the harmonic mean over directions.", "The distance to the next band is the least at one k-point, among the states within 0.1 eV of the edge.", "Spin–orbit coupling on its heavy atoms can change the masses markedly.", "The remaining notes are on the crystal's structure and ground state.", "r²SCAN+rVV10 puts Cu's and Ag's filled d levels too high, so such a compound's gap is typically 0.6 to 1.1 eV too narrow, and can close.", "With spin–orbit coupling a gap in r²SCAN+rVV10 is usually too narrow, so it needn't be nearer the real one than the gap without."], "structure": {"cell": {"a": 6.402, "c": 12.402}, "sites": [["Ag", "2a", 0, 0, 0], ["Mg", "4d", 0, 0.5, 0.25], ["Ga", "2b", 0, 0, 0.5], ["Te", "8i", 0.2385, 0.2385, 0.3793]], "relaxed_in": "r²SCAN+rVV10", "starting_structure": "a calculated one from the Alexandria database"}, "values": {"electron_mass_mₑ": 0.24, "electron_masses_by_direction_mₑ": {"in the ab plane": 0.23, "along c": 0.28}, "electron_density_of_states_mass_mₑ": 0.3, "effective_density_of_conduction_states_at_300_K_per_cm3": 4.2e+18, "conduction_bottom_at": "Γ", "distance_to_the_next_conduction_band_eV": 0.82, "hole_mass_mₑ": 0.79, "hole_masses_by_direction_mₑ": {"in the ab plane": 0.83, "along c": 0.72}, "hole_density_of_states_mass_mₑ": 0.99, "effective_density_of_valence_states_at_300_K_per_cm3": 2.5e+19, "valence_top_at": "Γ", "distance_to_the_next_valence_band_eV": 0.03}, "ground_state": {"method": "r²SCAN+rVV10", "program": "dft", "energy_above_hull_meV_per_atom": 15, "magnetic_order": "none"}, "run_times": {"this_property": ["r²SCAN+rVV10 single point with band energies (8 atoms, 36 k-points, bands at 27 k-points): 27 s on 4 vCPUs (AMD EPYC).", "r²SCAN+rVV10 single point with band energies, 5 runs (8 atoms, 36 k-points): from 14 s (bands at 143 k-points) to 49 s (bands at 255 k-points) on 16 vCPUs (AMD EPYC), summing to 2.2 min.", "BoltzTraP2, band interpolation and Boltzmann transport (8 atoms, 4 bands, 641 irreducible k-points): 12 s on 4 vCPUs (AMD EPYC).", "Together these used 38 vCPU-minutes."]}}